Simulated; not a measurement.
{"formula": "Ba2YBiO6", "space_group": "C2/m", "property": "band gap under pressure", "method": {"name": "r²SCAN, from cells of slightly less and more volume with the shape and atoms relaxed, at 0 K", "program": "dft", "known_error": "In our tests of r²SCAN on nine mostly stiff crystals without moments, the gap's dE/d ln V was on average 1.0 eV from the measured one and its dE/dP 7 meV per GPa, though a soft crystal's error per GPa can be many times that."}, "notes": ["The slopes leave out spin–orbit coupling, which can change them.", "The remaining notes are on the crystal's structure and ground state.", "The gap in r²SCAN is typically 20 to 30% too narrow, by our tests."], "caution": "Some of these results are doubtful; see the notes after them.", "structure": {"cell": {"a": 10.509, "b": 6.069, "c": 6.102, "beta": 125.39}, "sites": [["Ba", "4i", 0.2494, 0, 0.7468], ["Y", "2a", 0, 0, 0], ["Bi", "2d", 0, 0.5, 0.5], ["O", "4i", 0.2578, 0, 0.2054], ["O", "8j", 0.0277, 0.2566, 0.286]], "relaxed_in": "r²SCAN", "starting_structure": "a guess, made by putting other elements into another crystal's structure, and relaxing or resizing it with learned potentials"}, "values": {"gap_slope_with_pressure_meV_per_GPa": 57.4, "gap_slope_with_log_volume_eV": -7.27, "least_direct_gap_slope_with_log_volume_eV": -7.41, "hydrostatic_bulk_modulus_GPa": 127}, "ground_state": {"method": "r²SCAN", "program": "dft", "energy_above_hull_meV_per_atom": 0, "band_gap_eV": 2.69, "band_gap_with_spin_orbit_eV": 2.73, "magnetic_order": "none"}, "notes_on_the_results": {"notes": ["With 2% less and more volume (steps of 0.02 in ln V), and the shape and atoms relaxed, the pressure changes by +2.65 and −2.42 GPa, which is a bulk modulus of 127 GPa. Each 1% of volume changes a by 0.34%, b by 0.35% and c by 0.29%, and the angles too.", "The r²SCAN gap changes by +146 meV when squeezed and by −144 meV when stretched, so dE/d ln V is −7.27 eV and dE/dP is 57.4 meV per GPa.", "The least direct gap changes by +150 meV when squeezed and by −146 meV when stretched, so its dE/d ln V is −7.41 eV and its dE/dP is 58.5 meV per GPa.", "Its elastic constants didn't settle whether the structure is mechanically stable, and these results are for it with its symmetry kept."]}, "run_times": {"this_property": ["r²SCAN relaxation in a fixed cell, 7 runs (10 atoms, 6×6×6 k-mesh): from 8 s (1 step) to 17 s (3 steps) on 16 vCPUs, summing to 80 s.", "r²SCAN single point with band energies, 3 runs (10 atoms, bands at 73 k-points): from 8 s (4×4×4 k-mesh) to 24 s (60 k-points) on 4 vCPUs (Intel Xeon), summing to 56 s.", "Together these used 25 vCPU-minutes."]}}